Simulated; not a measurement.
{"formula": "Ca2Au3Bi", "space_group": "P6/mmm", "property": "plasma frequency and Fermi velocity", "method": {"name": "r²SCAN", "program": "The DFT code and BoltzTraP2 26.3.1", "known_error": "In our tests on 28 metals, its plasma frequencies missed the measured ones by 13% in the median and were mostly too high, most of all in the magnets Fe and FeSn, at 1.7 and 2.6 times the measured."}, "notes": ["BoltzTraP2 interpolated the bands from 2775 irreducible k-points. The sums over the Fermi surface are at 300 K, without spin–orbit coupling. The plasma frequency is Drude's, unscreened. All electrons are taken to have one mean free path λ, which isn't calculated. Correlations that make electrons heavier are left out."], "values": {"plasma_frequency_eV": 4.53, "rms_fermi_velocity_1e5_m_per_s": 6.82, "resistivity_times_mean_free_path_1e-16_ohm_m2": 19.5, "lowest_plasma_frequency_eV": 3.94, "highest_plasma_frequency_eV": 5.54, "resistivity_times_mean_free_path_along_best_axis_1e-16_ohm_m2": 15.2, "resistivity_times_mean_free_path_along_worst_axis_1e-16_ohm_m2": 22.6}, "structure": {"cell": {"a": 9.681, "c": 3.562}, "sites": [["Ca", "1a", 0, 0, 0], ["Ca", "3f", 0.5, 0, 0], ["Au", "6m", 0.1624, 0.3248, 0.5], ["Bi", "2d", "1/3", "2/3", 0.5]], "relaxed_in": "r²SCAN", "starting_structure": "a calculated one from the Alexandria database"}, "ground_state": {"method": "r²SCAN", "program": "dft", "energy_above_hull_meV_per_atom": 99, "magnetic_order": "none"}, "notes_on_the_results": {"notes": ["The plasma frequency is 3.94 eV in the ab plane and 5.54 along c, with a root mean square of 4.53. On their own k-mesh, these sums have 0.41 states per eV and atom at the Fermi level.", "The resistivity times λ is 22.6 × 10⁻¹⁶ Ω m² in the ab plane and 15.2 along c, with a harmonic mean of 19.5."]}, "run_times": {"this_property": ["r²SCAN single point with band energies (12 atoms, 176 k-points, bands at 35 k-points): 41 s on 4 vCPUs (Intel Xeon).", "r²SCAN single point with band energies, 13 runs (12 atoms, 176 k-points): from 20 s (bands at 80 k-points) to 93 s (bands at 925 k-points) on 16 vCPUs (Intel Xeon), summing to 9.0 min.", "BoltzTraP2, band interpolation and Boltzmann transport, 6 runs (12 atoms, 7 bands): from 8 s (35 irreducible k-points) to 71 s (2,775 irreducible k-points) on 4 vCPUs (AMD EPYC), summing to 2.0 min.", "Together these used 2.6 vCPU-hours."]}}